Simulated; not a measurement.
{"formula": "Cu2Al2Se3S", "space_group": "C2", "property": "self-trapping of a carrier as a small polaron", "of": {"carrier": "hole"}, "method": {"name": "r²SCAN supercell at one k-point, searched from several distortions in PBEsol, with the carrier's self-interaction avoided by taking its energy from an orbital of the distorted, neutral cell and its forces from a run with a twentieth of it", "program": "VASP 6.6.1, with our DFT code for the permittivities", "known_error": "In 34 cases in oxides and halides, of which only three were free holes, it agreed with measurement on whether a carrier traps itself."}, "notes": ["A starting distortion around a single atom was calculated for Cu, Se and S, and for no other element.", "Only a few of the crystal's bonds and sites were distorted, so a trap elsewhere isn't ruled out.", "The remaining notes are on the crystal's structure and ground state.", "r²SCAN puts Cu's and Ag's filled d levels too high, so such a compound's gap is typically 0.6 to 1.1 eV too narrow, and can close."], "values": {"trapping_energy_eV": 0.0}, "structure": {"cell": {"a": 12.183, "b": 5.52, "c": 5.516, "beta": 116.53}, "sites": [["Cu", "4c", 0.1179, 0, 0.8519], ["Al", "4c", 0.1227, 0.4793, 0.3787], ["Se", "2a", 0, 0.7332, 0], ["Se", "4c", 0.2502, 0.7341, 0.7502], ["S", "2b", 0, 0.2471, 0.5]], "relaxed_in": "r²SCAN", "starting_structure": "a calculated one from the Open Quantum Materials Database"}, "ground_state": {"method": "r²SCAN", "program": "our DFT code", "energy_above_hull_meV_per_atom": 4, "magnetic_order": "none"}, "notes_on_the_results": {"notes": ["The supercell has 48 atoms, and its images lie 10.3 Å apart. In that cell, at one mean-value k-point, away from Γ, VASP relaxed seven starting distortions with PBEsol, in which none bound the hole, and then the likeliest of them with r²SCAN. In r²SCAN, at that k-point, the undistorted cell's highest filled orbital is 68% on Cu, 26% on Se and 5% on S, counting only what lies within spheres about the atoms.", "No self-trapped hole was found. From the likeliest starting structure it spread too far to count as localised in both functionals, even when the forces that it exerts on the atoms were artificially increased. So the trapping energy is given as 0. A large polaron, wider than the cell, isn't ruled out."]}, "run_times": {"this_property": ["Our DFT code, r²SCAN single point (8 atoms, 60 k-points): 9 s on 4 vCPUs (Intel Xeon).", "Our DFT code, r²SCAN DFPT Γ-point phonons, permittivity and Born charges with their ground state (8 atoms, 96 k-points, further k-points of its own for the field's response): 1.9 min on 4 vCPUs (AMD EPYC 9R45).", "pydefect, finite-size charge corrections: 3 s on 4 vCPUs (AMD EPYC)."]}}